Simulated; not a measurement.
{"material": "ZrO2 with Ti on 12.5% of the cation sites, as a (001) film at 0% biaxial strain", "series": ["ZrO2 with n Ti on cation sites, in a cell of 32 formula units, as a (001) film at 0% strain: the number n changes", "Fluorite oxides with 4 Ti on cation sites, in a cell of 32 formula units, as a (001) film at 0% strain: the host changes", "ZrO2 with 4 X on cation sites, in a cell of 32 formula units, as a (001) film at 0% strain: the element X changes", "ZrO2 with 4 Ti on cation sites, in a cell of 32 formula units, as a (001) film: the strain changes"], "method": "Plane-wave PAW DFT in our DFT code, with static nuclei, in a neutral periodic cell of 32 formula units, Zr28Ti4O64. Structures were searched with the learned potential PET-MAD, which also proposed the steps, and relaxed on r²SCAN+rVV10's forces at the k-point (¼, ¼, ¼). Values in r²SCAN, PBEsol and LDA are each relaxed again in that functional, on its own lattice, and HSE06's are single points on the r²SCAN+rVV10 structures. Energies, gaps and charges are taken on four k-points that include Γ, after a search for lower electronic states, which also tries spin in the main method, and in the others if the gap is narrow. A gap is between the last filled and the first empty level there, a defect's included. The smooth cutoff is centred at 570 eV, or 510 eV in HSE06. The film is a bulk cell with no surfaces, whose plane is held at this strain from the same composition's stress-free polar phase (positive is tensile). It can stretch and shear out of that plane. The polar phase's long axis is a, its polar and spacer layers alternate along b, and its polar axis is c. Space groups are those of the pure oxides. Each phase was tested for a plateau by relaxing its atoms further, towards 0.001 eV/Å, and then its cell if they moved, and any fall of over 0.5 meV per formula unit was kept. The cations are in one fixed quasi-random arrangement. Coordinations are Hoppe's effective ones, with their weighted bond lengths. The search for the tetragonal phase leans against forms in which Hf and Zr lose their eighth bond, and of two searches for a sevenfold phase, one that keeps it whole is preferred to one that half collapses. Each rival phase is clamped to the same plane, in the lowest of the orientations that fit it best. The polar phase has the film's named orientation, and is listed again in its own lowest one, which is the fair match for its rivals. Lattices are in the first one's axes. The orientations that are tried follow the pure phase's shape and symmetry, so with dopants or vacancies an untried one can lie lower. The other methods keep the main one's orientations, which needn't be their lowest, as the functionals differ in how far they favour a denser one. A phase that wasn't found may last in an orientation that fits less well. Two cells' levels are lined up by the mean electrostatic potential at their O atoms. There is no vibrational, surface or interface energy.", "known_errors": ["The checks against measurements give mean differences, for r²SCAN+rVV10 unless another method is named. Our marks were set beforehand. A value's is in brackets, and changes between compositions or stresses have to be within 50% of their size, with 80% going the right way.", "The polar phase's lattice constants, against measured ones of HfO2 with Ce, Y or Zr and of ZrO2: 0.6% off on 16 values (mark 1%). This met our marks.", "The HSE06 gap, against a film of Hf0.5Zr0.5O2: 6% too high on 1 value (mark 10%). This met our marks.", "The tetragonal phase's energy over the monoclinic's at 0 K, against the heats of that change in hot HfO2 and ZrO2: 28% too high on 2 values (mark 30%); the change is 98% off. This missed our marks.", "Whether the dopants with which one lab found a high remanent polarisation (Y, La, Sr, Ba, Nd, Sm and Er) favour polar over monoclinic HfO2, at 6.25%, more than those with a low one (Al, Ga, In, Mg, Co and Ni): 42 of 42 pairs go the right way. This met our marks. The order within either group wasn't tested.", "Which way HfO2's phases move with more Y, Sr, Ba, Mg or Ce, against experiment: 5 of 6 go the right way. This met our marks. The wrong one is Mg's.", "Other dopants weren't checked, nor the effects of vacancies or strain.", "VASP's r²SCAN+rVV10 differs by 6% on 23 energies (of 36 meV per formula unit on average).", "In undoped crystals, on 33 energies (of 47 meV per formula unit on average), the differences from the RPA are 6% for r²SCAN+rVV10, 33% for r²SCAN, 13% for PBEsol, 35% for LDA and 50% for HSE06.", "A doped cell's stress-free phases are searched twice, the second time harder. So a lower form may remain.", "Another quasi-random arrangement of the dopants changed 84 energies between phases by 24% on average, and 28 meV per formula unit at most."], "doubts": ["Some of these results are doubtful; see the notes after them."], "energy_over_the_polar_phase_meV_per_formula_unit": {"monoclinic (P2₁/c)": {"r²SCAN+rVV10": -31.9, "r²SCAN": -38.0, "PBEsol": -50.8, "LDA": -41.6, "HSE06": -49.1, "methods_agree_on_the_sign": "yes"}, "antipolar orthorhombic (Pbca)": {"r²SCAN+rVV10": -4.1, "r²SCAN": 7.1, "PBEsol": -3.6, "LDA": -8.7, "HSE06": 9.7, "methods_agree_on_the_sign": "no"}, "tetragonal (P4₂/nmc)": {"r²SCAN+rVV10": 8.0, "r²SCAN": 5.7, "PBEsol": 10.1, "LDA": 10.3, "HSE06": 3.0, "methods_agree_on_the_sign": "yes"}, "best-oriented polar": {"r²SCAN+rVV10": 0.0, "r²SCAN": 0.0, "PBEsol": 0.0, "LDA": 0.0, "HSE06": 0.0, "methods_agree_on_the_sign": "too close to tell"}}, "lowest_of_these": {"r²SCAN+rVV10": "monoclinic", "r²SCAN": "monoclinic", "PBEsol": "monoclinic", "LDA": "monoclinic", "HSE06": "monoclinic"}, "changes": {"from": "ZrO2 with Ti on 12.5% of the cation sites, stress-free", "the monoclinic (P2₁/c) phase's energy over that of the polar phase in the film's named orientation, in meV per formula unit": {"r²SCAN+rVV10": 6.8, "r²SCAN": 13.9, "PBEsol": 7.2, "LDA": 4.6, "HSE06": 14.5, "methods_agree_on_the_sign": "yes"}, "the antipolar orthorhombic (Pbca) phase's energy over that of the polar phase in the film's named orientation, in meV per formula unit": {"r²SCAN+rVV10": 3.1, "r²SCAN": 6.7, "PBEsol": 2.2, "LDA": 1.0, "HSE06": 5.3, "methods_agree_on_the_sign": "too close to tell"}, "the tetragonal (P4₂/nmc) phase's energy over that of the polar phase in the film's named orientation, in meV per formula unit": {"r²SCAN+rVV10": 1.0, "r²SCAN": -0.2, "PBEsol": 0.0, "LDA": 2.4, "HSE06": -0.4, "methods_agree_on_the_sign": "too close to tell"}, "the polar phase's gap, in eV": {"r²SCAN+rVV10": 0.01, "r²SCAN": 0.01, "PBEsol": 0.01, "LDA": 0.0, "HSE06": 0.01, "methods_agree_on_the_sign": "too close to tell"}, "the polar phase's last filled and first empty levels, in eV": {"HSE06": [0.0, 0.01]}}, "phases": {"polar orthorhombic (Pca2₁)": {"search": "PET-MAD relaxed 17 starts, of which 17 kept this phase, and r²SCAN+rVV10 refined 1.", "r²SCAN+rVV10": {"a_b_c_A": [5.26, 5.017, 5.057], "angles_deg": [90.5, 89.7, 90.0], "volume_per_cation_site_A3": 33.36, "by_element": {"Ti": {"coordination": 5.8, "bond_A": 2.0, "bader_charge_e": 2.36}, "Zr": {"coordination": 6.7, "bond_A": 2.139, "bader_charge_e": 2.69}, "O": {"coordination": 3.3, "bond_A": 2.117, "bader_charge_e": -1.32}}, "mean_anion_shifts_from_fluorite_A": {"tetragonal_along_a": 0.373, "polar_along_c": 0.263, "antipolar_along_c": 0.271}, "mean_stress_in_the_plane_GPa": -0.2, "rms_shift_from_the_pure_phase_A": 0.09}, "r²SCAN": {"a_b_c_A": [5.295, 5.03, 5.074], "angles_deg": [90.6, 89.6, 90.0]}, "PBEsol": {"a_b_c_A": [5.241, 5.007, 5.044], "angles_deg": [90.4, 89.7, 90.0]}, "LDA": {"a_b_c_A": [5.186, 4.971, 4.999], "angles_deg": [90.3, 89.9, 90.0]}, "gap_eV": {"r²SCAN+rVV10": 3.35, "r²SCAN": 3.38, "PBEsol": 2.95, "LDA": 2.96, "HSE06": 4.61}}, "monoclinic (P2₁/c)": {"search": "PET-MAD relaxed 18 starts, of which 18 kept this phase, and r²SCAN+rVV10 refined 2.", "r²SCAN+rVV10": {"a_b_c_A": [5.26, 5.017, 5.234], "angles_deg": [98.6, 89.9, 90.0], "volume_per_cation_site_A3": 34.14, "by_element": {"Ti": {"coordination": 6.0, "bond_A": 2.019, "bader_charge_e": 2.35}, "Zr": {"coordination": 6.7, "bond_A": 2.138, "bader_charge_e": 2.68}, "O": {"coordination": 3.4, "bond_A": 2.122, "bader_charge_e": -1.32}}, "mean_stress_in_the_plane_GPa": 0.4}, "r²SCAN": {"a_b_c_A": [5.295, 5.03, 5.259], "angles_deg": [98.8, 89.9, 90.0]}, "PBEsol": {"a_b_c_A": [5.241, 5.007, 5.246], "angles_deg": [99.0, 89.9, 90.0]}, "LDA": {"a_b_c_A": [5.186, 4.971, 5.197], "angles_deg": [98.9, 89.9, 90.0]}, "gap_eV": {"r²SCAN+rVV10": 3.46, "r²SCAN": 3.42, "PBEsol": 3.06, "LDA": 3.07, "HSE06": 4.7}, "last_filled_and_first_empty_levels'_shifts_from_the_polar_phase_eV": {"HSE06": [-0.07, 0.02]}}, "antipolar orthorhombic (Pbca)": {"search": "PET-MAD relaxed 18 starts, of which 18 kept this phase, and r²SCAN+rVV10 refined 2.", "r²SCAN+rVV10": {"a_b_c_A": [5.26, 5.017, 4.985], "angles_deg": [90.2, 90.0, 90.0], "volume_per_cation_site_A3": 32.88, "by_element": {"Ti": {"coordination": 6.5, "bond_A": 2.044, "bader_charge_e": 2.36}, "Zr": {"coordination": 6.8, "bond_A": 2.145, "bader_charge_e": 2.69}, "O": {"coordination": 3.4, "bond_A": 2.126, "bader_charge_e": -1.32}}, "mean_stress_in_the_plane_GPa": 0.2}, "r²SCAN": {"a_b_c_A": [5.295, 5.03, 4.988], "angles_deg": [90.1, 90.0, 90.0]}, "PBEsol": {"a_b_c_A": [5.241, 5.007, 4.978], "angles_deg": [90.2, 90.0, 90.0]}, "LDA": {"a_b_c_A": [5.186, 4.971, 4.946], "angles_deg": [90.2, 90.1, 90.0]}, "gap_eV": {"r²SCAN+rVV10": 3.34, "r²SCAN": 3.31, "PBEsol": 2.95, "LDA": 2.98, "HSE06": 4.58}, "last_filled_and_first_empty_levels'_shifts_from_the_polar_phase_eV": {"HSE06": [-0.1, -0.13]}}, "tetragonal (P4₂/nmc)": {"search": "PET-MAD relaxed 25 starts, of which 24 kept this phase, and r²SCAN+rVV10 refined 3.", "r²SCAN+rVV10": {"a_b_c_A": [5.26, 5.017, 5.074], "angles_deg": [90.8, 88.8, 90.0], "volume_per_cation_site_A3": 33.47, "by_element": {"Ti": {"coordination": 4.8, "bond_A": 1.915, "bader_charge_e": 2.34}, "Zr": {"coordination": 6.3, "bond_A": 2.132, "bader_charge_e": 2.69}, "O": {"coordination": 3.0, "bond_A": 2.097, "bader_charge_e": -1.32}}, "mean_stress_in_the_plane_GPa": -1.1, "rms_shift_from_the_pure_phase_A": 0.23, "share_of_Hf_and_Zr_with_eight_bonds_of_those_that_vacancies_allow": 0.82}, "r²SCAN": {"a_b_c_A": [5.295, 5.03, 5.088], "angles_deg": [91.1, 88.1, 90.0]}, "PBEsol": {"a_b_c_A": [5.241, 5.007, 5.068], "angles_deg": [91.1, 88.0, 90.0]}, "LDA": {"a_b_c_A": [5.186, 4.971, 5.02], "angles_deg": [90.4, 89.2, 90.0]}, "gap_eV": {"r²SCAN+rVV10": 3.6, "r²SCAN": 3.75, "PBEsol": 3.27, "LDA": 3.13, "HSE06": 4.89}, "last_filled_and_first_empty_levels'_shifts_from_the_polar_phase_eV": {"HSE06": [-0.15, 0.13]}}, "best-oriented polar": {"search": "PET-MAD relaxed 18 starts, of which 18 kept this phase, and r²SCAN+rVV10 refined 2.", "r²SCAN+rVV10": {"a_b_c_A": [5.26, 5.017, 5.057], "angles_deg": [90.5, 89.7, 90.0], "volume_per_cation_site_A3": 33.36, "by_element": {"Ti": {"coordination": 5.8, "bond_A": 2.0, "bader_charge_e": 2.36}, "Zr": {"coordination": 6.7, "bond_A": 2.139, "bader_charge_e": 2.69}, "O": {"coordination": 3.3, "bond_A": 2.117, "bader_charge_e": -1.32}}, "mean_stress_in_the_plane_GPa": -0.2}, "r²SCAN": {"a_b_c_A": [5.295, 5.03, 5.074], "angles_deg": [90.6, 89.6, 90.0]}, "PBEsol": {"a_b_c_A": [5.241, 5.007, 5.044], "angles_deg": [90.4, 89.7, 90.0]}, "LDA": {"a_b_c_A": [5.186, 4.971, 4.999], "angles_deg": [90.3, 89.9, 90.0]}, "gap_eV": {"r²SCAN+rVV10": 3.35, "r²SCAN": 3.38, "PBEsol": 2.95, "LDA": 2.96, "HSE06": 4.61}, "last_filled_and_first_empty_levels'_shifts_from_the_polar_phase_eV": {"HSE06": [0.0, 0.0]}}, "non-polar orthorhombic (Pbcn)": {"not_found": "It wasn't found without stress, so it wasn't tried as a film."}}, "r²SCAN+rVV10_structure_of_the_polar_phase": {"cell_A": [[10.52, 0.0, 0.0], [0.0, 10.034, 0.0], [0.048, -0.081, 10.114]], "fractional_positions": {"Ti": "0.0234 0.0022 0.0044; 0.2272 0.5064 0.2535; 0.5263 0.5005 0.5097; 0.4818 0.7421 0.7420", "Zr": "0.0163 0.0088 0.4984; 0.9852 0.2389 0.2454; 0.9846 0.2393 0.7524; 0.0179 0.5102 0.0028; 0.0121 0.5065 0.4986; 0.9862 0.7431 0.2513; 0.9868 0.7433 0.7496; 0.2372 0.0112 0.2488; 0.2352 0.0040 0.7532; 0.2626 0.2462 0.0024; 0.2631 0.2467 0.5024; 0.2359 0.5097 0.7458; 0.2695 0.7396 0.9959; 0.2646 0.7371 0.4946; 0.5103 0.0059 0.0028; 0.5127 0.0070 0.4986; 0.4872 0.2510 0.2534; 0.4836 0.2407 0.7514; 0.5160 0.5144 0.9919; 0.4820 0.7369 0.2485; 0.7342 0.0092 0.2465; 0.7337 0.0076 0.7532; 0.7643 0.2420 0.9984; 0.7655 0.2401 0.5009; 0.7327 0.5082 0.2507; 0.7362 0.5128 0.7492; 0.7648 0.7467 0.0018; 0.7606 0.7419 0.5017", "O": "0.1371 0.1442 0.1271; 0.1150 0.1455 0.3767; 0.1371 0.1428 0.6286; 0.1070 0.1361 0.8824; 0.0689 0.4104 0.1806; 0.1843 0.4119 0.4220; 0.0686 0.4063 0.6742; 0.1825 0.4096 0.9235; 0.1435 0.6394 0.1307; 0.1079 0.6404 0.3762; 0.1355 0.6430 0.6250; 0.1162 0.6470 0.8771; 0.0670 0.9114 0.1710; 0.1814 0.9059 0.4213; 0.0702 0.9074 0.6758; 0.1810 0.9111 0.9336; 0.3865 0.1188 0.1289; 0.3648 0.1143 0.3786; 0.3849 0.1022 0.6288; 0.3599 0.1096 0.8788; 0.3135 0.3579 0.1866; 0.4371 0.3563 0.4385; 0.3172 0.3396 0.6811; 0.4317 0.3438 0.9293; 0.3896 0.6129 0.1134; 0.3463 0.6104 0.3551; 0.3957 0.6055 0.6112; 0.3688 0.6079 0.8631; 0.3229 0.8507 0.1664; 0.4279 0.8428 0.4234; 0.3200 0.8321 0.6810; 0.4340 0.8421 0.9129; 0.6355 0.1458 0.1269; 0.6134 0.1459 0.3771; 0.6334 0.1375 0.6273; 0.6087 0.1423 0.8776; 0.5676 0.4114 0.1739; 0.6813 0.4094 0.4321; 0.5678 0.4084 0.6727; 0.6836 0.4121 0.9247; 0.6376 0.6454 0.1248; 0.6029 0.6341 0.3801; 0.6346 0.6398 0.6247; 0.6118 0.6532 0.8683; 0.5661 0.9089 0.1790; 0.6805 0.9086 0.4284; 0.5635 0.8926 0.6788; 0.6841 0.9146 0.9352; 0.8911 0.1011 0.1157; 0.8652 0.1050 0.3715; 0.8850 0.1051 0.6232; 0.8581 0.1133 0.8697; 0.8171 0.3389 0.1799; 0.9312 0.3394 0.4265; 0.8174 0.3417 0.6780; 0.9330 0.3451 0.9298; 0.8872 0.6076 0.1270; 0.8593 0.6079 0.3766; 0.8858 0.6075 0.6264; 0.8663 0.6145 0.8771; 0.8164 0.8393 0.1833; 0.9318 0.8410 0.4310; 0.8170 0.8399 0.6831; 0.9371 0.8577 0.9335"}}, "notes_on_the_results": {"doubts": ["Of the Hf and Zr that could have eight bonds in the tetragonal cell, fewer keep them in r²SCAN (54%) and PBEsol (54%) than in r²SCAN+rVV10 (82%). So that cell has distorted there, and part of the difference between the functionals is one of structure."]}, "run_times": ["one phase's search with PET-MAD, and its r²SCAN+rVV10 relaxations in our DFT code, 5 runs (96 atoms): 193 to 530 s each on 4 vCPUs (AMD EPYC).", "one phase's search with PET-MAD, and its r²SCAN+rVV10 relaxations in our DFT code, 5 runs (96 atoms): 140 to 430 s each on 8 vCPUs (AMD EPYC, Intel Xeon).", "tighter r²SCAN+rVV10 relaxations of the phases in our DFT code, 6 runs (96 atoms): 39 to 87 s each on 8 vCPUs (AMD EPYC, AMD EPYC 9755).", "one phase's r²SCAN+rVV10 relaxations in our DFT code as a clamped film, with starts and steps from PET-MAD, 5 runs (96 atoms): 167 to 545 s each on 8 vCPUs (AMD EPYC 9755, Intel Xeon).", "r²SCAN+rVV10 single points in our DFT code, with a search for lower electronic states and Bader charges (96 atoms): 1,690 s on 8 vCPUs (AMD EPYC 9755).", "the phases, bands and saddle relaxed again in r²SCAN, in our DFT code, with steps from PET-MAD (96 atoms): 3,065 s on 8 vCPUs (AMD EPYC 9755).", "tighter r²SCAN relaxations of the phases in our DFT code (96 atoms): 225 s on 8 vCPUs (AMD EPYC 9755).", "r²SCAN single points in our DFT code, with a search for lower electronic states (96 atoms): 959 s on 8 vCPUs (AMD EPYC 9755).", "the phases, bands and saddle relaxed again in PBEsol, in our DFT code, with steps from PET-MAD (96 atoms): 1,113 s on 8 vCPUs (AMD EPYC 9755).", "tighter PBEsol relaxations of the phases in our DFT code (96 atoms): 161 s on 8 vCPUs (AMD EPYC 9755).", "PBEsol single points in our DFT code, with a search for lower electronic states (96 atoms): 221 s on 8 vCPUs (AMD EPYC 9755).", "the phases, bands and saddle relaxed again in LDA, in our DFT code, with steps from PET-MAD (96 atoms): 1,661 s on 8 vCPUs (AMD EPYC 9755).", "tighter LDA relaxations of the phases in our DFT code (96 atoms): 194 s on 8 vCPUs (AMD EPYC 9755).", "LDA single points in our DFT code, with a search for lower electronic states (96 atoms): 141 s on 8 vCPUs (AMD EPYC 9755).", "HSE06 single points in our DFT code, with a search for lower electronic states (96 atoms): 58 s on one H100."]}